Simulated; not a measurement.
{"formula": "C5H12N2O", "space_group": "P2_1/c", "property": "electric field gradients and quadrupole couplings", "method": {"name": "r²SCAN+rVV10", "program": "dft", "known_error": "In our tests on 74 crystals, 83 quadrupole couplings of various elements lay typically 10% from the measured ones, and within 25% four times in five, though small ones can be far off."}, "notes": ["The gradients are for atoms at rest. Vzz is the tensor's principal value of largest size. A coupling is the size of eQVzz/h, for the isotope's tabulated quadrupole moment Q (Stone, IAEA, INDC(NDS)-0833, 2021). A site's number counts its element's sites in the structure's order.", "Our tests had no ²H, and no ¹⁴N in a molecule. Where water or a CH₃, NH₃ or NH₄ group turns, a measured coupling is an average, and can be far smaller.", "The remaining notes are on the crystal's structure and ground state.", "In a crystal of molecules, the gap in r²SCAN+rVV10 was typically 35 to 45% narrower than by G₀W₀ in our tests."], "caution": "Some of these results are doubtful; see the notes after them.", "values": {"sites": {"C1": {"Vzz_1e21_V_per_m2": 2.81, "asymmetry": 0.13}, "C2": {"Vzz_1e21_V_per_m2": -0.52, "asymmetry": 0.56}, "C3": {"Vzz_1e21_V_per_m2": 2.68, "asymmetry": 0.08}, "C4": {"Vzz_1e21_V_per_m2": -0.54, "asymmetry": 0.8}, "C5": {"Vzz_1e21_V_per_m2": 0.36, "asymmetry": 0.27}, "H1": {"Vzz_1e21_V_per_m2": 2.64, "asymmetry": 0.06, "isotope": "2H", "quadrupole_coupling_size_MHz": 0.183, "highest_NQR_line_MHz": 0.14}, "H2": {"Vzz_1e21_V_per_m2": 2.73, "asymmetry": 0.03, "isotope": "2H", "quadrupole_coupling_size_MHz": 0.189, "highest_NQR_line_MHz": 0.143}, "H3": {"Vzz_1e21_V_per_m2": 2.65, "asymmetry": 0.06, "isotope": "2H", "quadrupole_coupling_size_MHz": 0.183, "highest_NQR_line_MHz": 0.14}, "H4": {"Vzz_1e21_V_per_m2": 2.72, "asymmetry": 0.03, "isotope": "2H", "quadrupole_coupling_size_MHz": 0.188, "highest_NQR_line_MHz": 0.142}, "H5": {"Vzz_1e21_V_per_m2": 2.83, "asymmetry": 0.02, "isotope": "2H", "quadrupole_coupling_size_MHz": 0.196, "highest_NQR_line_MHz": 0.148}, "H6": {"Vzz_1e21_V_per_m2": 3.32, "asymmetry": 0.19, "isotope": "2H", "quadrupole_coupling_size_MHz": 0.23, "highest_NQR_line_MHz": 0.183}, "H7": {"Vzz_1e21_V_per_m2": 2.72, "asymmetry": 0.03, "isotope": "2H", "quadrupole_coupling_size_MHz": 0.188, "highest_NQR_line_MHz": 0.142}, "H8": {"Vzz_1e21_V_per_m2": 2.81, "asymmetry": 0.03, "isotope": "2H", "quadrupole_coupling_size_MHz": 0.194, "highest_NQR_line_MHz": 0.147}, "H9": {"Vzz_1e21_V_per_m2": 2.69, "asymmetry": 0.02, "isotope": "2H", "quadrupole_coupling_size_MHz": 0.186, "highest_NQR_line_MHz": 0.141}, "H10": {"Vzz_1e21_V_per_m2": 3.31, "asymmetry": 0.22, "isotope": "2H", "quadrupole_coupling_size_MHz": 0.228, "highest_NQR_line_MHz": 0.184}, "H11": {"Vzz_1e21_V_per_m2": 2.8, "asymmetry": 0.02, "isotope": "2H", "quadrupole_coupling_size_MHz": 0.194, "highest_NQR_line_MHz": 0.146}, "H12": {"Vzz_1e21_V_per_m2": 3.33, "asymmetry": 0.19, "isotope": "2H", "quadrupole_coupling_size_MHz": 0.23, "highest_NQR_line_MHz": 0.184}, "O": {"Vzz_1e21_V_per_m2": -12.3, "asymmetry": 0.98, "isotope": "17O", "quadrupole_coupling_size_MHz": 7.6, "highest_NQR_line_MHz": 2.02}, "N1": {"Vzz_1e21_V_per_m2": -9.34, "asymmetry": 0.2, "Vzz_axis": "at 90° to the line to its nearest atom, an H", "isotope": "14N", "quadrupole_coupling_size_MHz": 4.61, "highest_NQR_line_MHz": 3.69}, "N2": {"Vzz_1e21_V_per_m2": -8.01, "asymmetry": 0.32, "Vzz_axis": "at 88° to the line to its nearest atom, an H", "isotope": "14N", "quadrupole_coupling_size_MHz": 3.96, "highest_NQR_line_MHz": 3.28}}}, "structure": {"cell": {"a": 4.576, "b": 5.394, "c": 25.384, "beta": 94.75}, "sites": [["C", "4e", 0.1208, 0.2348, 0.1333], ["C", "4e", 0.1428, 0.6256, 0.5714], ["C", "4e", 0.1539, 0.5808, 0.1952], ["C", "4e", 0.3196, 0.0661, 0.1045], ["C", "4e", 0.3364, 0.7026, 0.0419], ["H", "4e", -0.0104, 0.1233, 0.1588], ["H", "4e", -0.0139, 0.5301, 0.5433], ["H", "4e", 0.0343, 0.6715, 0.8955], ["H", "4e", 0.0109, 0.7337, 0.5972], ["H", "4e", 0.2094, 0.5594, 0.0199], ["H", "4e", 0.2309, 0.6396, 0.7486], ["H", "4e", 0.4513, 0.1769, 0.0791], ["H", "4e", 0.4587, 0.695, 0.5138], ["H", "4e", 0.4731, 0.5283, 0.6333], ["H", "4e", 0.5098, 0.0761, 0.6652], ["H", "4e", 0.4969, 0.6097, 0.0695], ["H", "4e", 0.4551, 0.2404, 0.278], ["O", "4e", 0.1203, 0.0785, 0.3034], ["N", "4e", 0.2879, 0.0824, 0.6649], ["N", "4e", 0.3243, 0.7439, 0.2235]], "relaxed_in": "r²SCAN+rVV10", "starting_structure": "a measured one from the Crystallography Open Database"}, "ground_state": {"method": "r²SCAN+rVV10", "program": "dft", "energy_above_hull_meV_per_atom": 52, "magnetic_order": "none"}, "notes_on_the_results": {"notes": ["By Löwdin's projections, N1's p orbital along the axis of Vzz holds 1.67 electrons, and the two across it 1.23 each on average; N2's p orbital along the axis of Vzz holds 1.70 electrons, and the two across it 1.29 each on average. These counts move charge from anions to cations, so they compare only between sites with like neighbours, and to about 0.03 electron. In our tests such counts followed large changes of a gradient, but not always those of about 10%.", "Where the asymmetry is near 1, Vzz's sign and axis say little.", "The remaining notes are on the crystal's structure and ground state.", "Its volume ends 9% smaller than in the measured structure from which it began. The calculation leaves out thermal and zero-point expansion.", "Learned potentials relaxed some other structures of this formula and put them higher, and DFT didn't calculate them, so one may still be lower."]}, "run_times": {"this_property": ["r²SCAN+rVV10 single point with electric field gradients (80 atoms, 70 k-points): 31 s on 16 vCPUs (Intel Xeon).", "r²SCAN+rVV10 single point (80 atoms, 70 k-points): 59 s on 16 vCPUs (Intel Xeon).", "Together these used 24 vCPU-minutes."]}}